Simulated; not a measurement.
{"formula": "Sr2CuGeSi2", "space_group": "Fmmm", "property": "electric field gradients and quadrupole couplings", "method": {"name": "r²SCAN", "program": "dft", "known_error": "In our tests on 74 crystals, 83 quadrupole couplings of various elements lay typically 10% from the measured ones, and within 25% four times in five, though small ones can be far off."}, "notes": ["The gradients are for atoms at rest. Vzz is the tensor's principal value of largest size. A coupling is the size of eQVzz/h, for the isotope's tabulated quadrupole moment Q (Stone, IAEA, INDC(NDS)-0833, 2021). A site's number counts its element's sites in the structure's order."], "caution": "Some of these results are doubtful; see the notes after them.", "structure": {"cell": {"a": 8.272, "b": 9.325, "c": 14.317}, "sites": [["Sr", "8f", 0.25, 0.25, 0.25], ["Sr", "8h", 0, 0.2438, 0], ["Cu", "8i", 0, 0, 0.3374], ["Ge", "8i", 0, 0, 0.1685], ["Si", "16n", 0.2436, 0, 0.4174]], "relaxed_in": "r²SCAN", "starting_structure": "a calculated one from the Open Quantum Materials Database"}, "values": {"sites": {"Sr1": {"Vzz_1e21_V_per_m2": -0.99, "asymmetry": 0.51, "isotope": "87Sr", "quadrupole_coupling_size_MHz": 7.3, "highest_NQR_line_MHz": 1.19}, "Sr2": {"Vzz_1e21_V_per_m2": -0.98, "asymmetry": 0.4, "isotope": "87Sr", "quadrupole_coupling_size_MHz": 7.26, "highest_NQR_line_MHz": 1.19}, "Cu": {"Vzz_1e21_V_per_m2": 5.51, "asymmetry": 0.27, "Vzz_axis": "along b", "isotope": "63Cu", "quadrupole_coupling_size_MHz": 29.3, "highest_NQR_line_MHz": 14.8}, "Ge": {"Vzz_1e21_V_per_m2": 6.12, "asymmetry": 0.17, "isotope": "73Ge", "quadrupole_coupling_size_MHz": 29.0, "highest_NQR_line_MHz": 4.82}, "Si": {"Vzz_1e21_V_per_m2": 2.23, "asymmetry": 0.79}}}, "ground_state": {"method": "r²SCAN", "program": "dft", "energy_above_hull_meV_per_atom": 0, "magnetic_order": "none"}, "notes_on_the_results": {"notes": ["By Löwdin's projections, Cu's d orbitals hold 9.72 electrons, and dxy + dx²−y² − (dxz + dyz)/2 − dz² is −0.05, with z along the axis of Vzz. These counts move charge from anions to cations, so they compare only between sites with like neighbours, and to about 0.03 electron. A positive imbalance makes Vzz more positive, but uneven p orbitals, which aren't counted, often outweigh it.", "At Sr1, Sr2, Ge and Si, a coarser mesh of k-points may change the gradient by up to a quarter, or by 0.04 × 10²¹ V/m² where it is small."]}, "run_times": {"this_property": ["r²SCAN single point with electric field gradients, 2 runs (12 atoms): 9 s (360 k-points) and 10 s (720 k-points) on 16 vCPUs (AMD EPYC).", "r²SCAN single point (12 atoms, 360 k-points): 15 s on 16 vCPUs (AMD EPYC).", "Together these used 9.1 vCPU-minutes."]}}